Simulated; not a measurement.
{"formula": "Ca3Pd9AuB2", "space_group": "P-3m1", "property": "Bader charges", "method": {"name": "r²SCAN, with Bader's analysis of the density", "program": "our DFT code", "known_error": "In our tests on over 100 crystals, our DFT code's and VASP's mean charges of an element differed by 0.01 e in the median, and by about 0.3 e at most, in perchlorates, where our DFT code's match a calculation with all the electrons."}, "notes": ["Sites are numbered by element in the order of the structure's list, and are given only where an element's atoms differ by 0.05 e or more.", "A Bader charge is not an oxidation state: in a salt it's usually smaller, and in an alloy it also counts how the atoms share the space.", "Our own script averages the atoms' charges, and gives any maximum of the density on a bond between two like atoms of a non-metal or metalloid to those atoms.", "Electrons between the atoms, as in an electride, count as an atom's unless the density has a maximum there.", "The values leave out spin–orbit coupling."], "structure": {"cell": {"a": 5.752, "c": 9.21}, "sites": [["Ca", "1a", 0, 0, 0], ["Ca", "2d", "1/3", "2/3", 0.3842], ["Pd", "3e", 0.5, 0, 0], ["Pd", "6i", 0.1637, 0.8363, 0.7322], ["Au", "1b", 0, 0, 0.5], ["B", "2d", "1/3", "2/3", 0.854]], "relaxed_in": "r²SCAN", "starting_structure": "a calculated one from the Alexandria database"}, "values": {"mean_charges_e": {"Ca": 1.42, "Pd": -0.44, "Au": -0.72, "B": 0.21}, "charges_of_unlike_sites_e": {"Ca1": 1.35, "Ca2": 1.46, "Pd1": -0.29, "Pd2": -0.51}, "mean_basin_volumes_Å3": {"Ca": 13.7, "Pd": 20.6, "Au": 25.2, "B": 6.2}}, "ground_state": {"method": "r²SCAN", "program": "our DFT code", "energy_above_hull_meV_per_atom": 94, "magnetic_order": "none"}, "run_times": {"this_property": ["Our DFT code, r²SCAN single point with Bader charges (15 atoms, 450 k-points): 30 s on 16 vCPUs (Intel Xeon)."]}}